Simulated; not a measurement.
{"formula": "CsLiPbBr4", "space_group": "P2_1/m", "property": "spin–orbit splittings at the band edges", "method": {"name": "r²SCAN with spin–orbit coupling", "program": "dft", "known_error": "In our tests on 11 semiconductors with no atom heavier than tellurium, r²SCAN's split-off energies were typically 5% under the measured ones (in Carrier and Wei, arXiv:cond-mat/0403409), while its gaps are usually too narrow, and its spin splittings have had only one test against measurement (Sakano et al., arXiv:1205.3005)."}, "notes": ["The bands, and so the gap, were made self-consistent with spin–orbit coupling, with no atom moved.", "The crystal has an inversion, which with time reversal keeps every level twofold, so no band's spins are split.", "Coordinates of k are in the reciprocal axes of the conventional cell.", "The remaining notes are on the crystal's structure and ground state.", "Without spin–orbit coupling, the gap in r²SCAN+rVV10 of a halide of Tl or Pb is typically about 10% too narrow.", "With spin–orbit coupling a gap in r²SCAN+rVV10 is usually too narrow, so it needn't be nearer the real one than the gap without."], "values": {"r²SCAN_gap_without_the_coupling_eV": 3.89, "r²SCAN_gap_with_the_coupling_eV": 3.17, "valence_top_at": "near k = (0, 0.29, 0.5)", "conduction_bottom_at": "zone-boundary point k = (0, 0, 0.5)", "valence_spin_splitting_meV": 0, "valence_spin_splitting_coefficient_α_eV_Å": 0, "conduction_spin_splitting_meV": 0, "conduction_spin_splitting_coefficient_α_eV_Å": 0}, "structure": {"cell": {"a": 6.832, "b": 7.347, "c": 9.822, "beta": 111.6}, "sites": [["Cs", "2e", 0.2438, 0.25, 0.4396], ["Li", "2e", 0.7087, 0.25, 0.8167], ["Pb", "2e", 0.2763, 0.25, 0.9517], ["Br", "2e", 0.9003, 0.25, 0.6506], ["Br", "2e", 0.9371, 0.25, 0.073], ["Br", "4f", 0.4644, 0.509, 0.7833]], "relaxed_in": "r²SCAN+rVV10", "starting_structure": "a calculated one from the Alexandria database"}, "ground_state": {"method": "r²SCAN+rVV10", "program": "dft", "energy_above_hull_meV_per_atom": 31, "magnetic_order": "none"}, "notes_on_the_results": {"notes": ["Without the coupling, neither edge is a threefold level that lies clear of the other bands, so no split-off energy is given."]}, "run_times": {"this_property": ["r²SCAN single point (14 atoms, 24 k-points): 11 s on 4 vCPUs (Intel Xeon).", "r²SCAN single point (14 atoms, 90 k-points): 12 s on 16 vCPUs (Intel Xeon).", "r²SCAN single point with band energies, 2 runs (14 atoms, 24 k-points): 11 s (bands at 61 k-points) and 13 s (bands at 75 k-points) on 16 vCPUs (Intel Xeon).", "r²SCAN single point with band energies (14 atoms, 24 k-points, bands at 15 k-points): 19 s on 4 vCPUs (Intel Xeon).", "r²SCAN+SOC single point with band energies (14 atoms, 24 k-points, with a search for the band edges over many further k-points): 22 s on 16 vCPUs (Intel Xeon).", "Together these used 17 vCPU-minutes."]}}